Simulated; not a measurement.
{"formula": "Li4P3", "space_group": "Pnma", "property": "Bader charges", "method": {"name": "r²SCAN, with Bader's analysis of the density", "program": "our DFT code", "known_error": "In our tests on over 100 crystals, our DFT code's and VASP's mean charges of an element differed by 0.01 e in the median, and by about 0.3 e at most, in perchlorates, where our DFT code's match a calculation with all the electrons."}, "notes": ["Sites are numbered by element in the order of the structure's list, and are given only where an element's atoms differ by 0.05 e or more.", "A Bader charge is not an oxidation state: in a salt it's usually smaller, and in an alloy it also counts how the atoms share the space.", "Our own script averages the atoms' charges, and gives any maximum of the density on a bond between two like atoms of a non-metal or metalloid to those atoms.", "Electrons between the atoms, as in an electride, count as an atom's unless the density has a maximum there."], "values": {"mean_charges_e": {"Li": 0.88, "P": -1.17}, "charges_of_unlike_sites_e": {"P1": -1.32, "P2": -1.42, "P3": -0.77}, "mean_basin_volumes_Å3": {"Li": 3.7, "P": 31.7}}, "structure": {"cell": {"a": 11.182, "b": 3.871, "c": 10.155}, "sites": [["Li", "4c", 0.0212, 0.25, 0.1244], ["Li", "4c", 0.0894, 0.25, 0.4322], ["Li", "4c", 0.1726, 0.25, 0.8816], ["Li", "4c", 0.3003, 0.25, 0.1472], ["P", "4c", 0.0322, 0.25, 0.6881], ["P", "4c", 0.3261, 0.25, 0.5314], ["P", "4c", 0.351, 0.25, 0.7428]], "relaxed_in": "r²SCAN", "starting_structure": "a calculated one from the Open Quantum Materials Database"}, "ground_state": {"method": "r²SCAN", "program": "our DFT code", "energy_above_hull_meV_per_atom": 7, "magnetic_order": "none"}, "run_times": {"this_property": ["Our DFT code, r²SCAN single point with Bader charges (28 atoms, 216 k-points): 18 s on 16 vCPUs (Intel Xeon)."]}}